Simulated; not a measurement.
{"formula": "Cs2Ac2ZrSe6", "space_group": "C2/m", "property": "point defect", "of": {"defect": "interstitial H"}, "method": {"name": "r²SCAN+rVV10 supercell at one k-point, searched from several starting structures in PBEsol, corrected for its size, and set against HSE06's band edges", "program": "VASP 6.6.1, with our DFT code for the band edges and the permittivity, and pydefect 0.10.1 for the correction", "known_error": "Hydrogen's levels were 0.07 eV from measured ones on average in eight semiconductors; formation energies were 0.5 eV off for Schottky and Frenkel pairs, nearly all in halides, and a like calculation of neutral oxygen vacancies was 0.8 eV off."}, "notes": ["Charges from +1 to −1 were calculated, in a supercell of 55 atoms whose images lie 12.9 Å apart. There, at one mean-value k-point, away from Γ, VASP relaxed twelve defect structures with PBEsol, and then, with r²SCAN+rVV10, the best at each charge that the defect held. A relaxation stops, often at its first step in the second functional, once it is predicted to gain under 4 meV more in the first or 8 meV in the second, and that gain is counted. One that runs out of steps may have up to 50 meV left. The size correction (after Kumagai and Oba) uses a static permittivity of 6.8 to 16.9 by axis.", "H₂ is taken as no richer than at 1000 K and 1 bar, and all else is at 0 K.", "Only its likeliest places were calculated, so a lower one may have been missed. Only the nearest neighbours are listed, so longer bonds may be left out. HSE06 often makes so wide a gap too narrow, by a few tenths of an eV or, in the widest, by over 2 eV, so levels may lie further from one edge or both than is given, and one just inside the true gap may be missed. The edges' error also passes into the formation energies of charged states, and of those with a shallow or localised carrier.", "The remaining notes are on the crystal's structure and ground state.", "The gap in r²SCAN+rVV10 is typically 20 to 30% too narrow, by our tests.", "With spin–orbit coupling a gap in r²SCAN+rVV10 is usually too narrow, so it needn't be nearer the real one than the gap without."], "values": {"host_band_gap_eV": 2.68, "stable_charges": [1, -1], "transition_levels": [{"charges": "+1/-1", "above_valence_band_eV": 1.66, "below_conduction_band_eV": 1.02}], "formation_energy_with_fermi_level_at_valence_band_top_eV": {"+1": 0.07, "-1": 3.39}, "formation_energy_with_fermi_level_in_mid_gap_eV": 1.41, "growth_for_these_energies": {"favours_the_defect": "most", "chemical_potentials_from_elements_at_0_K_eV": {"H": -0.71}, "in_equilibrium_with": ["H₂ gas at 1000 K and 1 bar"]}}, "structure": {"cell": {"a": 7.598, "b": 12.943, "c": 8.81, "beta": 107.26}, "sites": [["Cs", "4g", 0, 0.174, 0], ["Ac", "4h", 0, 0.334, 0.5], ["Zr", "2c", 0, 0, 0.5], ["Se", "4i", 0.2288, 0, 0.3124], ["Se", "8j", 0.2149, 0.149, 0.6884]], "relaxed_in": "r²SCAN+rVV10", "starting_structure": "a calculated one from the Alexandria database"}, "ground_state": {"method": "r²SCAN+rVV10", "program": "our DFT code", "energy_above_hull_meV_per_atom": 68, "magnetic_order": "none"}, "notes_on_the_results": {"notes": ["Aligned by the mean electrostatic potential, HSE06's valence-band top lies 0.27 eV below r²SCAN+rVV10's, and its conduction-band bottom 0.23 eV above r²SCAN+rVV10's, whose gap is 2.18 eV with the supercell's settings. These values leave out spin–orbit coupling, which narrows the ground state's gap by 0.14 eV. Unless it is said below, a deep level stays put while those edges move, so its depth changes by that edge's shift.", "The level (+1/−1) takes more than one electron at once (negative U), and there the charge 0 lies 0.46 eV higher with its electron self-trapped (and its self-interaction taken out).", "At a charge of +1, it has 1 Se at 1.48 Å. At a charge of −1, it has 1 Zr at 1.99 Å and 2 Ac at 2.56 to 2.59 Å.", "The following capture's numbers are only for information, and aren't settled, since one of its two states is never stable. At a charge of 0 the defect can capture a hole from the valence-band top, which frees 2.12 eV. The atoms then move, by 3.7 amu^½ Å in mass-weighted distance, and give 0.51 eV to phonons, so the emission peaks at 1.60 eV. Of that relaxation, 0.19 eV is the correction for the cell's size, mostly for the ions' polarisation beyond it. The motion and its forces are only those within the cell. By the forces that set off that motion, the phonons' mean energy is 67 meV, and so the Huang–Rhys factor is 7.7. That makes the band 0.44 eV wide at half its height in the cold, and 0.47 eV at 300 K. The two states' parabolas cross 1.2 eV up, which is the classical barrier to capture without light. Any error in HSE06's gap passes into these energies. This capture is at the level (+1/0), 2.12 eV above the valence-band top and 0.57 eV below the conduction-band bottom. That isn't among the levels above, since the state at a charge of 0 misses being stable by 0.46 eV where it comes nearest. In that state the electron traps itself. 65% of its orbital is on one Zr. The Zr's 6 bonds to Se, of 2.61 to 2.94 Å, change by between −0.15 and +0.14 Å.", "With the Fermi level at the valence-band top, the formation energy is 2.19 eV at a charge of 0. By these runs that charge is never stable."]}, "run_times": {"this_property": ["Our DFT code, r²SCAN single point, 2 runs (11 atoms): 26 s (3×3×3 k-mesh) and 26 s (100 k-points) on 4 vCPUs.", "Our DFT code, r²SCAN single point with band energies (11 atoms, 3×3×3 k-mesh, bands at 77 k-points): 9 s on 16 vCPUs (AMD EPYC).", "Our DFT code, r²SCAN single point with band energies, 2 runs (11 atoms): 16 s (3×3×3 k-mesh, bands at 10 k-points) and 47 s (48 k-points, bands at 4 k-points) on 4 vCPUs.", "Our DFT code, HSE06 single point with band energies (11 atoms, 3×3×3 k-mesh, bands at 3 k-points): 99 s on 32 vCPUs (AMD EPYC).", "Our DFT code, r²SCAN DFPT Γ-point phonons, permittivity and Born charges with their ground state (11 atoms, 45 k-points, 144-point k-mesh for the field's response in a reduced basis): 19 min on 16 vCPUs (Intel Xeon).", "pydefect, finite-size charge corrections, 17 runs: 1 to 3 s each on 4 vCPUs (AMD EPYC), summing to 40 s.", "Its runs, timed or not, include those on the perfect crystal, and any on an element, but not those behind its hull of competing phases."]}}